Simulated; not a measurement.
{"material": "Fd-3m YIr₂(111) on P4/mmm CoPt(101)", "family": "joints between two conductors", "design": {"substrate": "CoPt", "film": "YIr2", "fit": 1}, "method": "One abrupt interface between two stoichiometric slabs in vacuum, at 0 K, with the film strained to the substrate. Indices are on the axes of each space group's standard setting. Each crystal was relaxed beforehand in r²SCAN+rVV10 in VASP. The learned potential PET-MAD ranked its faces and endings, and with D3 chose the arrangement, and but for magnetic metals and some other magnets set the film's thinning and inner displacements and each slab's far face, which DFT holds as they are. r²SCAN+rVV10 in our DFT code (PAW, 480 eV, dipole correction) relaxed up to 6 Å on each side of the interface, and the same atoms of each slab alone, for up to three pairs of endings. The values are those of the pair with the highest work of separation less the cost of its two cuts, which is the potential's less what the bare slabs gain in DFT.", "check_against_measurements": {"summary": "The works were compared with published values for 30 pairs. The 6 pairs of solid elements, whose values rest on estimated surface energies, were 0.27 J/m² off (root mean square), but the 24 of a metal on a carbide, nitride or boride, mostly measured as liquid drops and then raised by 28% (the median by which the solid metals' calculated surface energies exceed their liquids' measured surface tensions), were 1.3 J/m² too high on average, and their differences hardly beat predicting none (1.15 against 1.26 J/m²). The work functions of 41 faces, nearly all of elements, were 0.31 eV off, and 0.11 eV too low on average. Works between other compounds, and the distance, are unchecked. About a fifth of the library was added after this comparison: most of its magnets, ordered alloys and semimetals, every crystal of over 24 atoms, and those with Pr, Nd or a noble gas.", "properties": {"work of separation": {"bar": "missed, with an error in a change of 1.18 J/m², against a bar of 0.45 and 1.44 for predicting no change", "least_change_taken_as_resolved": "1.45 J/m²"}, "contact potential": {"bar": "missed, with an error in a change of 0.41 eV, against a bar of 0.30 and 0.82 for predicting no change", "least_change_taken_as_resolved": "0.45 eV"}}}, "warnings": ["Nothing tests how far the two crystals would react in time, or whether this interface could be grown. Other faces, endings or oxygen contents can give very different values."], "substrate": {"formula": "CoPt", "space_group": "P4/mmm", "lattice_lengths_A": [2.672, 2.672, 3.711], "face": "(101)", "cells_in_the_ending": 1, "outer_planes_before_relaxing": "CoPt, CoPt at 2.2 Å", "on_the_relaxed_bare_face": "each element's outermost atom lies at a depth of 0.0 Å for Pt and 0.1 Å for Co", "bare_work_function_eV": 5.12}, "film": {"formula": "YIr2", "space_group": "Fd-3m", "lattice_lengths_A": [7.514, 7.514, 7.514], "face": "(111)", "cells_in_the_ending": 1, "outer_planes_before_relaxing": "Ir, Y at 0.5 Å, Ir₃ at 2.2 Å", "on_the_relaxed_bare_face": "each element's outermost atom lies at a depth of 0.0 Å for Ir and 0.4 Å for Y", "note": "The lattice lengths are the unstrained crystal's, and the bare levels the strained film's.", "bare_work_function_eV": 3.52}, "fit": "1 cell of YIr₂(111) on 2 of CoPt(101), with [10-1] along [1-1-1], in 24.4 Å² and 42 atoms; the film is strained by +0.6% and −0.6% in the plane and +0.2% along its normal", "values": {"work_of_separation_J_per_m2": 3.78, "shortest_distance_across_A": 2.5, "contact_potential_eV": -1.6}, "standard_errors": {"work_of_separation_J_per_m2": 0.02, "contact_potential_eV": 0.16, "shortest_distance_across_A": 0.11}, "definitions": {"work_of_separation_J_per_m2": "The energy to part the interface into two relaxed slabs, with the film still strained.", "shortest_distance_across_A": "The shortest distance between an atom of the substrate and one of the film.", "contact_potential_eV": "The film's work function less the substrate's, on the bare faces that join.", "standard_errors": "Rough allowances for tied endings, a field in a slab, charge in r²SCAN's bands or a semimetal's gap on the k-mesh. They aren't statistical, and leave out the method's own error."}, "search": ["the learned potential PET-MAD, with D3's dispersion, relaxed 48 placings of 3 pairs of endings, and has a work of separation of 4.25 J/m² for this one", "CoPt ends, before relaxing and in one cell of its face, in CoPt, CoPt at 2.2 Å", "YIr₂ ends, before relaxing and in one cell of its face, in Ir, Y at 0.5 Å, Ir₃ at 2.2 Å", "CoPt's (101) is (111) on the fcc-like axes that are often used for it", "the potential has no spin, and was given Ni in place of Co", "in the search, ferromagnetic CoPt kept its bulk's structure throughout"], "other_endings": ["in the same DFT with YIr₂ ending in Y, Ir at 0.5 Å, Y at 1.1 Å, Ir₃ at 2.7 Å, which ranks 0.11 J/m² behind: contact potential −1.27 eV and work of separation 3.81 J/m², with a bare work function of 3.85 eV for YIr₂ and Ir–Pt nearest across (its joined cell's furthest atom, of Y, moved 0.28 Å)", "another pair of endings ties with the first, in this ranking or in the potential's alone, so its values could have come first"], "bonding": "shortest distance across 2.50 Å (Ir–Co, the film's atom first); contacts within 1.17 times their covalent radii and 0.7 Å of both atoms' shortest: Ir–Co 8.2 per nm² at 2.50–2.51 Å, Y–Pt 4.1 per nm² at 2.75 Å, Ir–Pt 8.2 per nm² at 2.77–2.98 Å, Y–Co 8.2 per nm² at 3.00–3.03 Å", "structure": {"cell_A": [[2.672, 4.573, 0.0], [-2.672, 4.573, 0.0], [0.0, 0.0, 38.4]], "symbols": "Co Pt Co Pt Co Pt Co Pt Co Pt Co Pt Co Pt Co Pt Co Pt Co Pt Co Pt Co Pt Y Ir Ir Ir Y Ir Y Ir Ir Ir Y Ir Y Ir Ir Ir Y Ir", "substrate_atoms": 24, "positions_from_the_learned_potential_A": [[-0.0, 1.34, 6.69], [1.34, 3.63, 6.69], [-0.0, 2.9, 8.86], [-1.34, 5.19, 8.86], [-0.0, 4.46, 11.03], [-1.34, 6.75, 11.03], [-0.0, 1.45, 13.19], [1.34, 3.74, 13.19], [-0.0, 3.01, 15.36], [-1.34, 5.3, 15.36], [0.0, 0.0, 17.53], [1.34, 2.29, 17.53], [-0.0, 5.91, 6.69], [-1.34, 3.63, 6.69], [-0.0, 7.47, 8.86], [1.34, 5.19, 8.86], [0.0, 9.04, 11.03], [1.34, 6.75, 11.03], [-0.0, 6.02, 13.19], [-1.34, 3.74, 13.19], [-0.0, 7.58, 15.36], [1.34, 5.3, 15.36], [0.0, 4.57, 17.53], [1.34, 6.86, 17.53], [-1.34, 2.49, 31.71], [1.32, 2.52, 30.3], [-0.05, 0.19, 30.3], [0.02, 4.76, 30.29], [-1.35, 2.49, 28.57], [-1.35, 5.53, 28.18], [1.32, 4.0, 27.58], [-1.35, 4.0, 25.98], [-0.02, 6.29, 25.98], [-0.02, 1.71, 25.98], [1.32, 4.01, 24.29], [-1.35, 2.49, 23.84], [-1.35, 5.51, 23.22], [1.32, 5.58, 21.57], [-0.01, 3.2, 21.65], [-0.02, 7.77, 21.65], [-1.35, 5.46, 19.93], [1.32, 4.05, 19.56]], "relaxed_positions_A": [[0.0, 1.34, 6.69], [1.34, 3.63, 6.69], [0.0, 2.9, 8.86], [-1.34, 5.19, 8.86], [0.0, 4.46, 11.03], [-1.34, 6.75, 11.03], [-0.02, 1.41, 13.18], [1.34, 3.7, 13.21], [-0.06, 2.94, 15.38], [-1.33, 5.29, 15.32], [0.12, -0.17, 17.45], [1.35, 2.32, 17.48], [0.0, 5.91, 6.69], [-1.34, 3.63, 6.69], [0.0, 7.47, 8.86], [1.34, 5.19, 8.86], [0.0, 9.04, 11.03], [1.34, 6.75, 11.03], [0.01, 5.99, 13.19], [-1.33, 3.71, 13.19], [0.09, 7.52, 15.38], [1.34, 5.23, 15.39], [-0.13, 4.4, 17.43], [1.34, 6.65, 17.72], [-1.34, 2.61, 31.67], [1.32, 2.65, 30.26], [-0.04, 0.31, 30.26], [0.02, 4.89, 30.25], [-1.35, 2.61, 28.53], [-1.35, 5.66, 28.14], [1.32, 4.13, 27.54], [-1.35, 4.12, 25.94], [-0.02, 6.41, 25.94], [-0.02, 1.84, 25.93], [1.31, 4.13, 24.25], [-1.36, 2.63, 23.79], [-1.36, 5.65, 23.19], [1.32, 5.69, 21.58], [-0.02, 3.33, 21.6], [-0.03, 7.92, 21.63], [-1.36, 5.63, 19.92], [1.31, 4.25, 19.47]], "largest_force_eV_per_A": 0.063}, "run_times": ["structure search with the learned potential PET-MAD and D3 (42 atoms): 104 s on 16 vCPUs (AMD EPYC).", "r²SCAN+rVV10 relaxation of a slab in our DFT code, 4 runs (18 to 42 atoms): 34 to 1,108 s each on 16 vCPUs (AMD EPYC).", "r²SCAN+rVV10 single point of a slab in our DFT code, 4 runs (18 to 42 atoms): 51 to 1,607 s each on 16 vCPUs (AMD EPYC, Intel Xeon).", "r²SCAN+rVV10 relaxation of a slab in our DFT code (18 atoms): 68 s on 16 vCPUs (AMD EPYC).", "r²SCAN+rVV10 single point of a slab in our DFT code (18 atoms): 45 s on 16 vCPUs (AMD EPYC)."]}